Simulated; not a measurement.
{"formula": "Ca3CeNp2P6", "space_group": "C2/m", "property": "band gap", "method": {"name": "HSE06, without phonons or spin–orbit coupling", "program": "dft", "known_error": "We have no test on such magnets, and in our tests on four magnetic dioxides of actinides HSE06 missed the measured gap by 0.3 eV on average."}, "notes": ["The least direct gap is taken within one spin.", "HSE06 with spin–orbit coupling isn't set up here for magnets.", "Spin–orbit coupling, which is left out, splits a partly filled f shell, and may change this gap markedly.", "Coordinates of k are in the reciprocal axes of the conventional cell.", "The remaining notes are on the crystal's structure and ground state.", "r²SCAN leaves the 4f electron of trivalent Ce at the Fermi level, which can make an insulator a metal. A partly filled 4f shell has several states in r²SCAN, and a calculation can end in one that is up to 0.1 eV per atom above the lowest.", "A partly filled 5f shell has several states in r²SCAN, and a calculation can end in one that is up to 0.1 eV per atom above the lowest, with another gap and another ranking of the magnetic orders. In our tests, r²SCAN's volumes for metals with moments on uranium, plutonium or americium ran from 6% too small to 15% too large.", "The ground state's moments on neptunium are the spins alone, without the orbital moments that spin–orbit coupling brings. The real moments on neptunium, and their order, may be quite different, and in many such metals they vanish.", "DFT can miss strong correlation in the 5f bands of neptunium, so the real states at the Fermi level may be quite different.", "r²SCAN can give a metal moments that are too large, or that the real one lacks, and can choose the wrong order."], "caution": "Some of these results are doubtful; see the notes after them.", "structure": {"cell": {"a": 7.08, "b": 12.262, "c": 7.111, "beta": 109.39}, "sites": [["Ca", "2a", 0, 0, 0], ["Ca", "4g", 0, 0.3343, 0], ["Ce", "2d", 0, 0.5, 0.5], ["Np", "4h", 0, 0.1668, 0.5], ["P", "4i", 0.2393, 0, 0.7309], ["P", "8j", 0.2459, 0.3312, 0.7308]], "relaxed_in": "r²SCAN", "starting_structure": "a calculated one from the Alexandria database"}, "values": {"band_gap_eV": 1.01, "gap_type": "between opposite spins", "valence_top_at": "Γ", "conduction_bottom_at": "zone-boundary point k = (0, 1, 0)", "least_direct_gap_eV": 1.09, "least_direct_gap_at": "zone-boundary point k = (0.5, 0.5, −0.5)", "band_gap_with_spin_orbit_eV": null}, "ground_state": {"method": "r²SCAN", "program": "dft", "energy_above_hull_meV_per_atom": 16, "band_gap_eV": 0.0, "band_gap_with_spin_orbit_eV": 0.0, "magnetic_order": "ferromagnetic", "kind_of_order_is_decided_in_this_method": false}, "notes_on_the_results": {"notes": ["The valence top is in the minority spin, and the conduction bottom in the other.", "HSE06's state is the lower of two that were found with the d or f orbitals filled differently, by 41 meV per atom.", "The structure was relaxed as a metal's, since r²SCAN leaves it no gap.", "The remaining notes are on the crystal's structure and ground state.", "The magnetic order is undecided, since the states that were compared may fill their orbitals differently.", "Spin–orbit coupling takes the ground state's density of states at the Fermi level from 0.39 to 0.47 per eV per atom."]}, "run_times": {"this_property": ["HSE06 single point with band energies (12 atoms, 63 k-points, bands at 14 k-points, spin-polarised): 38 min on 16 vCPUs (Intel Xeon).", "HSE06 single point with band energies (12 atoms, 63 k-points, bands at 14 k-points, spin-polarised): 56 min on 32 vCPUs (Intel Xeon).", "PBEsol+U single point, 2 runs (12 atoms, 8 k-points, spin-polarised): 33 to 61 s each on 4 vCPUs (Intel Xeon).", "PBEsol+U search for the lowest filling of the orbitals (12 atoms, 8 k-points, spin-polarised, light settings): 1.7 min on 4 vCPUs (Intel Xeon).", "Together these used 40 vCPU-hours."]}}